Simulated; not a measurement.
{"formula": "Rb2Pu2SnSe6", "space_group": "C2/m", "property": "Mössbauer parameters", "of": {"nucleus": "119Sn"}, "method": {"name": "r²SCAN+rVV10", "program": "dft", "known_error": "In our tests its isomer shifts missed 27 measured ones by 0.12 mm/s on average, and its splittings were typically a quarter off, and too large for tin(II)."}, "notes": ["The parameters are for atoms at rest. Velocities are for the γ ray of 23.87 keV. The splitting has the sign of eQVzz, for the excited level's tabulated quadrupole moment Q of −132 mb (Stone, IAEA, INDC(NDS)-0833, 2021).", "The hyperfine field rests on the calculated magnetic order, leaves out its orbital and dipolar parts, and isn't given as a value. At Sb in Pd₂MnSb it was 15% too large (Phys. Rev. C 13, OSTI 7362589).", "The isomer shift is against CaSnO₃ or SnO₂, from the density at the nucleus by a straight line that is fitted to the measured shifts of 27 sites. How well it ranks similar crystals hasn't been tested.", "Spin–orbit coupling is left out, which can move the gradients at and beside Pu and Sn. In our tests it moved some heavy elements' by next to nothing, and Bi's in Bi₂Se₃ by over half.", "The gradients are those of the magnetic state, whose order, uneven filling of the orbitals or slight distortion can give a site a gradient or an asymmetry that the structure's symmetry forbids.", "The remaining notes are on the crystal's structure and ground state.", "A partly filled 5f shell has several states in r²SCAN, and a calculation can end in one that is up to 0.1 eV per atom above the lowest, with another gap and another ranking of the magnetic orders.", "r²SCAN puts the filled 5f levels of plutonium too high and the empty ones too low, which can close a gap, and then makes its magnetic order unreliable.", "r²SCAN+rVV10 can give a metal moments that are too large, or that the real one lacks, and can choose the wrong order."], "caution": "The crystal's structure or ground state is in some doubt; see the notes after the results.", "values": {"sites": {"Sn": {"isomer_shift_mm_per_s": 1.59, "quadrupole_splitting_mm_per_s": 0.3, "Vzz_1e21_V_per_m2": -3.47, "asymmetry": 0.6, "Vzz_axis": "at 14° to its shortest bond (to Se)", "contact_hyperfine_field_T": null}}}, "structure": {"cell": {"a": 7.303, "b": 12.413, "c": 8.401, "beta": 107.13}, "sites": [["Rb", "4g", 0, 0.1711, 0], ["Pu", "4h", 0, 0.3322, 0.5], ["Sn", "2c", 0, 0, 0.5], ["Se", "4i", 0.2452, 0, 0.3105], ["Se", "8j", 0.2263, 0.158, 0.694]], "relaxed_in": "r²SCAN+rVV10", "starting_structure": "a calculated one from the Alexandria database"}, "ground_state": {"method": "r²SCAN+rVV10", "program": "dft", "energy_above_hull_meV_per_atom": 59, "magnetic_order": "ferromagnetic", "kind_of_order_is_decided_in_this_method": false}, "notes_on_the_results": {"notes": ["At Sn the calculation gives a contact hyperfine field of +104.1 T, counted as positive along the crystal's net spin moment.", "By Löwdin's projections, Sn's valence shell holds 1.28 s and 1.95 p electrons, of which the p orbital along the axis of Vzz holds 0.67 electrons, and the two across it 0.64 each on average. These counts move charge from anions to cations, so they compare only between sites with like neighbours, and to about 0.03 electron. In our tests an imbalance of under 0.2 electron followed the gradient poorly. In a few test crystals an s electron was worth about +3.6 mm/s of shift, and a p electron −0.4.", "The remaining notes are on the crystal's structure and ground state.", "The ground state's moments on plutonium are the spins alone, without the orbital moments that spin–orbit coupling brings. The real moments on plutonium, and their order, may be quite different, or they may vanish.", "The magnetic order is undecided, since the lowest states are too close to rank with confidence.", "The ground state's bands, in r²SCAN+rVV10, touch or overlap only slightly, and that functional can close a real gap.", "Spin–orbit coupling takes the ground state's density of states at the Fermi level from 0.05 to 0.34 per eV per atom."]}, "run_times": {"this_property": ["r²SCAN+rVV10 single point with electric field gradients, 2 runs (11 atoms, spin-polarised): 2.3 min (240 k-points) and 6.2 min (567 k-points) on 16 vCPUs (Intel Xeon).", "r²SCAN+rVV10 single point (11 atoms, 240 k-points, spin-polarised): 10 min on 16 vCPUs (Intel Xeon).", "Together these used 5.0 vCPU-hours."]}}